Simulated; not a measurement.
{"formula": "Mg2HfVO6", "space_group": "P1", "property": "band gap and magnetic moments under pressure", "method": {"name": "r²SCAN+U (U = 1 eV on V), from cells of slightly less and more volume with the shape and atoms relaxed, at 0 K", "program": "dft", "known_error": "In our tests of r²SCAN on nine mostly stiff crystals without moments, the gap's dE/d ln V was on average 1.0 eV from the measured one and its dE/dP 7 meV per GPa, though a soft crystal's error per GPa can be many times that, and those tests say nothing of a magnet's slopes."}, "notes": ["The slopes leave out spin–orbit coupling, which can change them.", "The remaining notes are on the crystal's structure and ground state.", "r²SCAN+U can choose the wrong magnetic order, or give one to a crystal that really has none.", "A U can give moments to a compound with one d electron that really has none, as it does the metal SrVO₃, and VO₂, whose ions really pair."], "caution": "The crystal's structure or ground state is in some doubt; see the notes after the results.", "values": {"gap_slope_with_pressure_meV_per_GPa": -6.6, "gap_slope_with_log_volume_eV": 1.18, "least_direct_gap_slope_with_log_volume_eV": 1.13, "log_moment_slope_with_log_volume": 0.37, "hydrostatic_bulk_modulus_GPa": 180}, "structure": {"cell": {"a": 5.127, "b": 5.143, "c": 5.49, "alpha": 62.16, "beta": 62.52, "gamma": 60.53}, "sites": [["Mg", "1a", 0, 0, 0], ["Mg", "1a", 0.4958, 0.5109, 0.498], ["Hf", "1a", 0.7915, 0.789, 0.6364], ["V", "1a", 0.2925, 0.3032, 0.1247], ["O", "1a", 0.0861, 0.4031, 0.833], ["O", "1a", 0.176, 0.9311, 0.3206], ["O", "1a", 0.3931, 0.6885, 0.8268], ["O", "1a", 0.5478, 0.2038, 0.3158], ["O", "1a", 0.6733, 0.0951, 0.8295], ["O", "1a", 0.9113, 0.5807, 0.3161]], "relaxed_in": "r²SCAN+U (U = 1 eV on V)", "starting_structure": "a calculated one from the Alexandria database"}, "ground_state": {"method": "r²SCAN+U", "program": "dft", "energy_above_hull_meV_per_atom": 66, "band_gap_eV": 1.25, "band_gap_with_spin_orbit_eV": 1.25, "magnetic_order": "ferromagnetic", "kind_of_order_is_decided_in_this_method": false}, "notes_on_the_results": {"notes": ["With 2% less and more volume (steps of 0.02 in ln V), and the shape and atoms relaxed, in the same magnetic order, the pressure changes by +3.76 and −3.42 GPa, which is a bulk modulus of 180 GPa. Each 1% of volume changes a by 0.31%, b by 0.31% and c by 0.38%, and the angles too.", "The r²SCAN+U gap changes by −23 meV when squeezed and by +25 meV when stretched, so dE/d ln V is 1.18 eV and dE/dP is −6.6 meV per GPa.", "The least direct gap changes by −20 meV when squeezed and by +25 meV when stretched, so its dE/d ln V is 1.13 eV and its dE/dP is −6.3 meV per GPa.", "The integral of the spin density's size, which is 0.12 μB per atom, changes by −0.71% when squeezed and by +0.75% when stretched, so d ln m/d ln V is 0.37. The net moment doesn't change.", "The remaining notes are on the crystal's structure and ground state.", "The magnetic order is undecided, since the lowest states are too close to rank with confidence.", "The gap depends on the order: in r²SCAN+U and on the same k-points, another state, with opposed spins and no net moment, has a gap that is 0.13 eV wider."]}, "run_times": {"this_property": ["r²SCAN+U relaxation in a fixed cell, 9 runs (10 atoms, 392 k-points, spin-polarised): from 32 s (1 step) to 1.9 min (6 steps) on 16 vCPUs (AMD EPYC), summing to 13 min.", "r²SCAN+U single point with band energies, 3 runs (10 atoms, 392 k-points, bands at 160 k-points, spin-polarised): 34 to 41 s each on 16 vCPUs (AMD EPYC), summing to 1.9 min.", "Together these used 4.0 vCPU-hours."]}}